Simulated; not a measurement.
{"formula": "RuIn3", "space_group": "P4_2/mnm", "property": "sound speeds, the Debye temperature, and rough estimates of the thermal conductivity", "method": {"name": "Christoffel's equation for sound, starting from the crystal as relaxed in RPBE", "program": "dft", "run_in": "RPBE", "by_quantity": ["Debye temperature, longitudinal speed of sound, transverse speed of sound: RPBE, from the elastic constants"], "in_general": "The elastic constants, from strained cells in the ground state's own method, give the speeds and the Debye temperature. Cahill's model gives the conductivity of a glass, and Slack's formula a rough one for the crystal, with no scattering calculated and the anharmonicity guessed from Poisson's ratio. In our test on 51 measured crystals, with r²SCAN's elastic constants, Slack's was typically off by a factor of 2.6, either way. The ground state's own program gives the stresses. Our own scripts fit the elastic constants to them, and apply the published formulas."}, "values": {"longitudinal_sound_speed_of_a_polycrystal_in_km/s": 4.18, "shear_sound_speed_of_a_polycrystal_in_km/s": 2.41, "Debye_mean_of_the_sound_speeds_in_km/s": 2.66, "highest_sound_speed_in_any_direction_in_km/s": 4.4, "lowest_sound_speed_in_any_direction_in_km/s": 1.98, "acoustic_impedance_of_a_polycrystal_in_MRayl": 32.5, "Debye_temperature_from_the_elastic_constants_in_K": 276, "least_lattice_thermal_conductivity_at_300_K_by_Cahill's_model_in_W/(m_K)": 0.57, "lattice_thermal_conductivity_at_300_K_by_Slack's_formula_in_W/(m_K)": 5.0}, "structure": {"cell": {"a": 7.15, "c": 7.438}, "sites": [["Ru", "4f", 0.1554, 0.1554, 0], ["In", "4c", 0, 0.5, 0], ["In", "8j", 0.344, 0.344, 0.2633]], "relaxed_in": "RPBE", "starting_structure": "a calculated one from the Materials Project"}, "notes_on_the_results": {"notes": ["Sound, from the elastic constants by the DFT code's RPBE: in a polycrystal 4.18 km/s lengthwise and 2.41 in shear, from a bulk modulus of 75.7 GPa, a shear modulus of 45.3 GPa and a density of 7.78 g/cm³. Its acoustic impedance is 32.5 MRayl.", "The three waves' speeds in km/s are 4.15, 2.68 and 2.62 along a; 3.59, 2.68 and 2.68 along c. Over all directions they range from 1.98 to 4.40.", "Debye temperature: 276 K, from a mean speed of 2.66 km/s, which is over the single crystal's directions and weights the slowest waves most.", "Cahill's model gives 0.57 W/(m K) at 300 K for the conductivity that its lattice would have as a glass, which is roughly the least that it could have.", "Slack's formula gives 5 W/(m K) at 300 K, for 16 atoms in the primitive cell and a Grüneisen parameter of 1.50, which is only guessed from Poisson's ratio, 0.25. No scattering of phonons was calculated."]}, "run_times": {"this_calculation": ["RPBE relaxation in a fixed cell for the elastic constants, 4 runs (16 atoms, 900 k-points): from 61 s (3 steps) to 4.0 min (4 steps) on 16 vCPUs, summing to 8.4 min."]}}